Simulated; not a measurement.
{"formula": "Ta", "space_group": "P-42_1m", "property": "thermal expansion", "method": {"name": "the quasi-harmonic approximation to first order (Grüneisen's relation), by finite displacements in r²SCAN", "program": "The DFT code for the forces and stresses, with our own scripts for the phonons and their sums", "known_error": "In our test of r²SCAN on 24 metals, mostly elements, the mean coefficient near 300 K was typically 10% from the measured one, and nine in ten were within 27%, while along an axis r²SCAN and PBEsol differed by up to 7 × 10⁻⁶/K in seven metals, and by 17 in a layered one."}, "notes": ["The phonons are frozen waves at 2 special wavevectors, in supercells of up to 60 atoms, with the crystal pulled and pushed by up to 0.8%.", "The modes and the stiffness are kept as at 0 K, so above 300 K a real crystal's coefficient usually rises further than these do.", "The full quasi-harmonic approximation, which lets the crystal soften as it swells and here, as a simplification, takes each frequency as a straight line in the strain, is no surer than the first order.", "In our test, a finer set of wavevectors typically moved the Grüneisen parameter of a group of modes by under 0.1, but by up to 0.4, and its mean frequency by up to 6%.", "The listed modes are at the volume of 0 K, and their Grüneisen parameters are for pressure from all sides. A single mode's is less sure than a group's, above all at a low frequency.", "In a metal the axes are much less sure than their mean.", "Left out are defects, melting and other changes of phase, and any anharmonicity beyond the modes' shift with strain.", "A mean coefficient is over the directions, and at one temperature unless a range is named. The bulk moduli are Reuss's bound. Those at 0 and 300 K are the static lattice's at those temperatures' volumes, so they have only the softening that comes from swelling. The modes are grouped by frequency, and their Grüneisen parameters are weighted by heat capacity. Those, the thermal pressures and any compliances are at the volume of 0 K with zero-point motion, and the mean coefficient is the thermal pressure over three times the modulus there.", "The values leave out spin–orbit coupling."], "structure": {"cell": {"a": 10.212, "c": 5.303}, "sites": [["Ta", "2c", 0, 0.5, 0.2526], ["Ta", "4e", 0.1051, 0.6051, 0.7532], ["Ta", "4e", 0.3187, 0.8187, 0.0003], ["Ta", "4e", 0.3188, 0.8188, 0.4987], ["Ta", "8f", 0.0345, 0.8717, 0.7524], ["Ta", "8f", 0.0674, 0.7607, 0.2523]], "relaxed_in": "r²SCAN", "starting_structure": "a measured one from the Crystallography Open Database"}, "values": {"mean_linear_expansion_at_300_K_1e-6_per_K": 5.3, "expansion_by_axis_at_300_K_1e-6_per_K": {"a": 3.9, "b": 3.9, "c": 8.2}, "thermal_pressure_by_axis_at_300_K_MPa_per_K": {"a": 3.0, "b": 3.0, "c": 3.8}, "compliances_at_0_K_per_TPa": {"S11 + S12": 3.33, "S13": -1.61, "S33": 4.71}, "mean_linear_expansion_by_temperature_1e-6_per_K": {"100 K": 4.1, "200 K": 5.1, "300 K": 5.3, "400 K": 5.4, "500 K": 5.5, "700 K": 5.5, "1000 K": 5.5, "1300 K": 5.5}, "mean_linear_expansion_from_300_to_1000_K_1e-6_per_K": 5.5, "fully_quasi_harmonic_expansion_at_300_K_1e-6_per_K": 5.5, "mean_gruneisen_parameter_at_300_K": 1.47, "mean_frequency_by_third_of_the_modes_cm-1": {"lowest": 82, "middle": 125, "highest": 176}, "gruneisen_parameter_by_third_of_the_modes": {"lowest": 1.5, "middle": 1.4, "highest": 1.6}, "part_of_mean_expansion_by_third_of_the_modes_1e-6_per_K": {"lowest": 1.8, "middle": 1.7, "highest": 1.8}, "thermal_pressure_at_300_K_MPa_per_K": 3.3, "zero_point_swelling_percent_of_volume": 0.15, "volume_at_300_K_Å3_per_atom": 18.53, "density_at_300_K_g_per_cm3": 16.22, "static_bulk_modulus_GPa": 205, "bulk_modulus_at_0_K_GPa": 204, "bulk_modulus_at_300_K_GPa": 202, "heat_capacity_at_constant_pressure_at_300_K_J_per_K_mol_atoms": 24.8, "specific_heat_at_300_K_J_per_g_K": 0.137, "electrons_part_of_heat_capacity_J_per_K_mol_atoms": 0.5, "calculated_wavevectors": [{"at": "M", "percent_of_zone": 50.0, "modes_as_cm-1_and_gruneisen_parameter": [[36, 1.1], [36, 1.1], [41, 2.1], [41, 2.1], [49, 1.3], [49, 1.3], [51, 1.1], [51, 1.1], [52, 2.5], [52, 2.5], [74, 2.1], [74, 2.1], [80, 1.2], [80, 1.2], [85, 2.0], [85, 2.0], [86, 1.9], [86, 1.9], [88, 1.4], [88, 1.4], [91, 1.8], [91, 1.8], [93, 1.6], [93, 1.6], [95, 1.1], [95, 1.1], [96, 1.1], [96, 1.1], [103, 1.6], [103, 1.6], [113, 1.1], [113, 1.1], [113, 1.4], [113, 1.4], [114, 1.2], [114, 1.2], [117, 1.3], [117, 1.3], [117, 1.4], [117, 1.4], [119, 1.4], [119, 1.4], [120, 1.1], [120, 1.1], [123, 1.1], [123, 1.1], [126, 1.3], [126, 1.3], [127, 1.4], [127, 1.4], [137, 1.1], [137, 1.1], [138, 1.7], [138, 1.7], [140, 1.6], [140, 1.6], [145, 1.5], [145, 1.5], [149, 1.8], [149, 1.8], [150, 1.5], [150, 1.5], [156, 1.8], [156, 1.8], [157, 1.7], [157, 1.7], [158, 2.0], [158, 2.0], [159, 1.5], [159, 1.5], [161, 1.9], [161, 1.9], [165, 1.5], [165, 1.5], [168, 1.7], [168, 1.7], [175, 1.48], [175, 1.48], [186, 1.47], [186, 1.47], [187, 1.51], [187, 1.51], [190, 1.52], [190, 1.52], [208, 1.48], [208, 1.48], [229, 1.45], [229, 1.45], [233, 1.48], [233, 1.48]]}, {"at": "A", "percent_of_zone": 50.0, "modes_as_cm-1_and_gruneisen_parameter": [[63, 1.7], [63, 1.7], [69, 1.2], [69, 1.2], [71, 1.1], [71, 1.1], [75, 1.3], [75, 1.3], [85, 1.5], [85, 1.5], [85, 1.2], [85, 1.2], [85, 1.0], [85, 1.0], [90, 1.1], [90, 1.1], [97, 1.5], [97, 1.5], [101, 1.7], [101, 1.7], [102, 1.9], [102, 1.9], [103, 1.7], [103, 1.7], [105, 1.3], [105, 1.3], [106, 1.5], [106, 1.5], [109, 1.5], [109, 1.5], [110, 2.0], [110, 2.0], [113, 1.4], [113, 1.4], [113, 1.1], [113, 1.1], [115, 1.5], [115, 1.5], [115, 1.9], [115, 1.9], [118, 1.3], [118, 1.3], [121, 1.5], [121, 1.5], [123, 1.5], [123, 1.5], [123, 1.3], [123, 1.3], [128, 1.4], [128, 1.4], [129, 1.5], [129, 1.5], [134, 2.1], [134, 2.1], [135, 1.6], [135, 1.6], [138, 1.6], [138, 1.6], [142, 1.3], [142, 1.3], [153, 1.6], [153, 1.6], [154, 1.6], [154, 1.6], [154, 1.7], [154, 1.7], [156, 1.3], [156, 1.3], [161, 1.2], [161, 1.2], [162, 1.9], [162, 1.9], [166, 1.5], [166, 1.5], [169, 1.3], [169, 1.3], [182, 1.6], [182, 1.6], [185, 1.56], [185, 1.56], [187, 1.63], [187, 1.63], [188, 1.62], [188, 1.62], [189, 1.58], [189, 1.58], [195, 1.6], [195, 1.6], [206, 1.57], [206, 1.57]]}]}, "measured": ["Measured on Ta (bcc, Im-3m): Grüneisen parameter 1.75.", "Measured on Ta (Im-3m): Grüneisen parameter 1.66 (298 K, heat capacity taken from Debye model, expansion and bulk modulus).", "Measured on Ta (bcc, Im-3m): bulk modulus 196 GPa (single crystal, 300 K, adiabatic).", "Measured on Ta (Im-3m): bulk modulus 193 GPa.", "Measured on Ta (Im-3m): bulk modulus 200 GPa.", "Measured on Ta (Im-3m): density 16.6 g/cm³ (bulk).", "Measured on Ta (Im-3m): density 16.65 g/cm³ (initial density of shock-compression samples).", "Measured on Ta (Im-3m): heat capacity 25 J/(K·mol of atoms) (273 to 373 K).", "Measured on Ta (Im-3m): heat capacity 25.5 J/(mol K) (298 K, technically pure).", "Measured on Ta (bcc, Im-3m): heat capacity 25.3 J/(mol K) (298 K).", "Measured on Ta (β, P-421m): linear thermal expansion coefficient 6 10⁻⁶/K (film).", "Measured: volume 18.44 Å³/atom (295 K, diffraction).", "Measured: volume 18.41 Å³/atom (diffraction)."], "ground_state": {"method": "r²SCAN", "program": "dft", "energy_above_hull_meV_per_atom": 0, "magnetic_order": "none"}, "notes_on_the_results": {"notes": ["The wavevectors were chosen by the learned potentials PET-OMAD and PET-MAD, which give 7.1 and 5.3 × 10⁻⁶/K for the mean coefficient at 300 K, on structures that the potentials relaxed and DFT didn't. In our tests on smaller cells such a set typically missed a denser one's mean coefficient by 1%, and one time in ten by 4%, and an axis by three times as much.", "No mode at these wavevectors has a negative Grüneisen parameter.", "In DFT the crystal has no imaginary mode at the wavevectors that were calculated for these numbers, near the volume that zero-point motion gives it. The electrons are smeared by 0.25 eV, which can hide an instability that comes from states near the Fermi level. The crystal is stable throughout the zone in the learned potentials PET-OMAD, PET-MAD and PET-OMat, on structures that the potentials relaxed and DFT didn't.", "A separate calculation of its harmonic spectrum, by frozen waves, found no imaginary mode at its own wavevectors.", "The remaining notes are on the crystal's structure and ground state.", "The crystal's structure is within 0.1 Å of space group P4_2/mnm."]}, "run_times": {"this_property": ["The learned potential PET-OMAD, relaxation, and quasi-harmonic phonons in supercells (30-atom unit cell): 6.4 min on 4 vCPUs (AMD EPYC).", "The learned potential PET-MAD, relaxation, and quasi-harmonic phonons in supercells (30-atom unit cell): 8.4 min on 4 vCPUs (Intel Xeon).", "The learned potential PET-OMat, relaxation, and quasi-harmonic phonons in supercells (30-atom unit cell): 6.3 min on 4 vCPUs (AMD EPYC).", "r²SCAN single point, 32 runs (30 atoms, 72 k-points): 52 s to 2.8 min each on 4 vCPUs, summing to 51 min.", "r²SCAN single point, 4 runs (30 atoms, 72 k-points): 74 to 84 s each on 4 vCPUs (AMD EPYC), summing to 5.3 min.", "r²SCAN single point, 104 runs (60 atoms): from 62 s (32 k-points) to 2.1 min (36 k-points) on 16 vCPUs, summing to 2.9 h.", "Together these used 51 vCPU-hours."]}}